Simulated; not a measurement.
{"series": "A free film of a compound in the phase antipolar orthorhombic (Pbca) with (100) faces, 6 layers of cations thick, at its crystal's own lattice, with 2 × (H2O taken up) on each face of the cell", "what_changes": "the compound", "about": "These values are gathered from the members' own records, and the series may have further members that aren't given here. A pair of members is compared in the methods that have both. The methods disagree on it if two put it in opposite orders, each by more than any stated margin, and it's otherwise too close to tell if one is within that margin. Signs are counted likewise. A percentage is null where the mean size is within the margin. Agreement between methods doesn't show that they're right.", "quantities": [{"quantity": "the mean surface energy of its two faces, against free H2O at 0 K, in J/m²", "methods_and_checks": ["Single points, in VASP unless another code is named, on r²SCAN+rVV10 structures that the learned potential PET-MAD searched, at 0 K with static nuclei. One-shot HSE06 is HSE06's energy and levels on r²SCAN+rVV10's orbitals, without self-consistency. r²SCAN+rVV10's adsorption energies of water, with no vibrations, against 10 heats measured on oxides' powders: 39% off on average (our mark is 25%), and 10 are too large in size; the changes between them are 59% off (mark 50%), and 26 of 33 go the right way. This missed our marks. r²SCAN+rVV10's adsorption energies of water and ammonia, with no vibrations, against 6 from thermal desorption off single faces of TiO2 and MgO: 24% off on average (our mark is 25%), and 5 are too large in size; the changes between them are 40% off (mark 50%), and 6 of 6 go the right way. This met our marks. r²SCAN+rVV10's surface energies with water, against 7 measured on powders: 62% off on average (our mark is 25%), and 0 are too large in size; the changes between them are 92% off (mark 50%), and 13 of 17 go the right way. This missed our marks. A search with twice the effort, from another seed, found a lower form, by over 0.02 J/m², in 3 of 34 films with an ending or moved ions that keep their phase. The largest gain was 0.09 J/m², or 8% of their mean surface energy. The records give the forms so found, but a film with no such start may have missed as much."], "members": [{"member": "HfO2", "note": "The bare film that its change counts from is only metastable, 0.37 J/m² over one that has left the phase, in r²SCAN+rVV10.", "r²SCAN+rVV10": -0.087, "r²SCAN": -0.139, "PBEsol": -0.155, "LDA": -0.451, "one-shot HSE06": -0.03, "HSE06": -0.036}, {"member": "ZrO2", "note": "The bare film that its change counts from is only metastable, 0.33 J/m² over one that has left the phase, in r²SCAN+rVV10.", "r²SCAN+rVV10": -0.091, "r²SCAN": -0.136, "PBEsol": -0.147, "LDA": -0.425, "one-shot HSE06": -0.034, "HSE06": -0.038}, {"member": "Hf0.5Zr0.5O2", "note": "The bare film that its change counts from is only metastable, 0.36 J/m² over one that has left the phase, in r²SCAN+rVV10.", "r²SCAN+rVV10": -0.09, "r²SCAN": -0.139, "PBEsol": -0.152, "LDA": -0.438, "one-shot HSE06": -0.034, "HSE06": -0.039}], "agreement": {"margin": 0.02, "all methods": {"on_each_member's_sign": {"agree": 3, "disagree": 0}, "on_each_pair's_order": {"agree": 0, "disagree": 0, "too_close_to_tell": 3}}, "r²SCAN against r²SCAN+rVV10": {"on_each_member's_sign": {"agree": 3, "disagree": 0}, "on_each_pair's_order": {"agree": 0, "disagree": 0, "too_close_to_tell": 3}, "mean_difference": -0.0487, "mean_absolute_difference_as_percent_of_the_mean_size": 54.5, "mean_absolute_difference_in_changes_between_members_as_percent_of_their_mean_size": null}, "PBEsol against r²SCAN+rVV10": {"on_each_member's_sign": {"agree": 3, "disagree": 0}, "on_each_pair's_order": {"agree": 0, "disagree": 0, "too_close_to_tell": 3}, "mean_difference": -0.062, "mean_absolute_difference_as_percent_of_the_mean_size": 69.4, "mean_absolute_difference_in_changes_between_members_as_percent_of_their_mean_size": null}, "LDA against r²SCAN+rVV10": {"on_each_member's_sign": {"agree": 3, "disagree": 0}, "on_each_pair's_order": {"agree": 0, "disagree": 0, "too_close_to_tell": 3}, "mean_difference": -0.349, "mean_absolute_difference_as_percent_of_the_mean_size": 390.3, "mean_absolute_difference_in_changes_between_members_as_percent_of_their_mean_size": null}, "one-shot HSE06 against r²SCAN+rVV10": {"on_each_member's_sign": {"agree": 3, "disagree": 0}, "on_each_pair's_order": {"agree": 0, "disagree": 0, "too_close_to_tell": 3}, "mean_difference": 0.0567, "mean_absolute_difference_as_percent_of_the_mean_size": 63.4, "mean_absolute_difference_in_changes_between_members_as_percent_of_their_mean_size": null}, "HSE06 against r²SCAN+rVV10": {"on_each_member's_sign": {"agree": 3, "disagree": 0}, "on_each_pair's_order": {"agree": 0, "disagree": 0, "too_close_to_tell": 3}, "mean_difference": 0.0517, "mean_absolute_difference_as_percent_of_the_mean_size": 57.8, "mean_absolute_difference_in_changes_between_members_as_percent_of_their_mean_size": null}}}, {"quantity": "the film's energy over the compound's usual crystal, against free H2O at 0 K, in meV per cation", "methods_and_checks": ["Single points, in VASP unless another code is named, on r²SCAN+rVV10 structures that the learned potential PET-MAD searched, at 0 K with static nuclei. One-shot HSE06 is HSE06's energy and levels on r²SCAN+rVV10's orbitals, without self-consistency. r²SCAN+rVV10's adsorption energies of water, with no vibrations, against 10 heats measured on oxides' powders: 39% off on average (our mark is 25%), and 10 are too large in size; the changes between them are 59% off (mark 50%), and 26 of 33 go the right way. This missed our marks. r²SCAN+rVV10's adsorption energies of water and ammonia, with no vibrations, against 6 from thermal desorption off single faces of TiO2 and MgO: 24% off on average (our mark is 25%), and 5 are too large in size; the changes between them are 40% off (mark 50%), and 6 of 6 go the right way. This met our marks. r²SCAN+rVV10's surface energies with water, against 7 measured on powders: 62% off on average (our mark is 25%), and 0 are too large in size; the changes between them are 92% off (mark 50%), and 13 of 17 go the right way. This missed our marks. A search with twice the effort, from another seed, found a lower form, by over 0.02 J/m², in 3 of 34 films with an ending or moved ions that keep their phase. The largest gain was 0.09 J/m², or 8% of their mean surface energy. The records give the forms so found, but a film with no such start may have missed as much."], "members": [{"member": "HfO2", "note": "The bare film that its change counts from is only metastable, 0.37 J/m² over one that has left the phase, in r²SCAN+rVV10.", "r²SCAN+rVV10": 0.3, "r²SCAN": 6.0, "PBEsol": 0.0, "LDA": -94.5, "one-shot HSE06": 48.6, "HSE06": 47.9}, {"member": "ZrO2", "note": "The bare film that its change counts from is only metastable, 0.33 J/m² over one that has left the phase, in r²SCAN+rVV10.", "r²SCAN+rVV10": -4.2, "r²SCAN": 2.0, "PBEsol": 0.1, "LDA": -91.8, "one-shot HSE06": 45.1, "HSE06": 44.4}, {"member": "Hf0.5Zr0.5O2", "note": "The bare film that its change counts from is only metastable, 0.36 J/m² over one that has left the phase, in r²SCAN+rVV10.", "r²SCAN+rVV10": -3.3, "r²SCAN": 2.5, "PBEsol": -1.1, "LDA": -94.0, "one-shot HSE06": 45.5, "HSE06": 44.8}], "agreement": {"margin": 3.0, "all methods": {"on_each_member's_sign": {"agree": 0, "disagree": 3}, "on_each_pair's_order": {"agree": 0, "disagree": 0, "too_close_to_tell": 3}}, "r²SCAN against r²SCAN+rVV10": {"on_each_member's_sign": {"agree": 0, "disagree": 0, "too_close_to_tell": 3}, "on_each_pair's_order": {"agree": 2, "disagree": 0, "too_close_to_tell": 1}, "mean_difference": 5.9, "mean_absolute_difference_as_percent_of_the_mean_size": null, "mean_absolute_difference_in_changes_between_members_as_percent_of_their_mean_size": null}, "PBEsol against r²SCAN+rVV10": {"on_each_member's_sign": {"agree": 0, "disagree": 0, "too_close_to_tell": 3}, "on_each_pair's_order": {"agree": 0, "disagree": 0, "too_close_to_tell": 3}, "mean_difference": 2.07, "mean_absolute_difference_as_percent_of_the_mean_size": null, "mean_absolute_difference_in_changes_between_members_as_percent_of_their_mean_size": null}, "LDA against r²SCAN+rVV10": {"on_each_member's_sign": {"agree": 2, "disagree": 0, "too_close_to_tell": 1}, "on_each_pair's_order": {"agree": 0, "disagree": 0, "too_close_to_tell": 3}, "mean_difference": -91.0, "mean_absolute_difference_as_percent_of_the_mean_size": null, "mean_absolute_difference_in_changes_between_members_as_percent_of_their_mean_size": null}, "one-shot HSE06 against r²SCAN+rVV10": {"on_each_member's_sign": {"agree": 0, "disagree": 2, "too_close_to_tell": 1}, "on_each_pair's_order": {"agree": 2, "disagree": 0, "too_close_to_tell": 1}, "mean_difference": 48.8, "mean_absolute_difference_as_percent_of_the_mean_size": null, "mean_absolute_difference_in_changes_between_members_as_percent_of_their_mean_size": null}, "HSE06 against r²SCAN+rVV10": {"on_each_member's_sign": {"agree": 0, "disagree": 2, "too_close_to_tell": 1}, "on_each_pair's_order": {"agree": 2, "disagree": 0, "too_close_to_tell": 1}, "mean_difference": 48.1, "mean_absolute_difference_as_percent_of_the_mean_size": null, "mean_absolute_difference_in_changes_between_members_as_percent_of_their_mean_size": null}}}, {"quantity": "the film's gap, in eV", "methods_and_checks": ["Single points, in VASP unless another code is named, on r²SCAN+rVV10 structures that the learned potential PET-MAD searched, at 0 K with static nuclei. One-shot HSE06 is HSE06's energy and levels on r²SCAN+rVV10's orbitals, without self-consistency. The crystals' ionisation energies in HSE06, one-shot or self-consistent, against 9 from photoemission on oxides and GaN: 7% off on average (our mark is 10%), and 3 are too large in size; the changes between them are 71% off (mark 50%), and 24 of 27 go the right way. This missed our marks. A search with twice the effort, from another seed, found a lower form, by over 0.02 J/m², in 3 of 34 films with an ending or moved ions that keep their phase. The largest gain was 0.09 J/m², or 8% of their mean surface energy. The records give the forms so found, but a film with no such start may have missed as much. With hydrogen on the faces, the levels depend on which of several nearly tied arrangements is lowest. In 33 of our first 94 watered films with several forms, those within 0.1 eV of each other differed by over 0.5 eV in the vacuum's step, and by up to 1.9 eV, or 30% of an ionisation energy. One-shot gaps are wider than self-consistent ones by 10% in TiO2, 32% in CeO2, and within 5% of them in our other compounds that had both."], "members": [{"member": "HfO2", "note": "The bare film that its change counts from is only metastable, 0.37 J/m² over one that has left the phase, in r²SCAN+rVV10.", "r²SCAN+rVV10": 4.93, "one-shot HSE06": 6.29, "HSE06": 6.14}, {"member": "ZrO2", "note": "The bare film that its change counts from is only metastable, 0.33 J/m² over one that has left the phase, in r²SCAN+rVV10.", "r²SCAN+rVV10": 4.43, "one-shot HSE06": 5.74, "HSE06": 5.61}, {"member": "Hf0.5Zr0.5O2", "note": "The bare film that its change counts from is only metastable, 0.36 J/m² over one that has left the phase, in r²SCAN+rVV10.", "r²SCAN+rVV10": 4.48, "one-shot HSE06": 5.81, "HSE06": 5.67}], "agreement": {"margin": 0.05, "all methods": {"on_each_member's_sign": {"agree": 3, "disagree": 0}, "on_each_pair's_order": {"agree": 2, "disagree": 0, "too_close_to_tell": 1}}, "one-shot HSE06 against r²SCAN+rVV10": {"on_each_member's_sign": {"agree": 3, "disagree": 0}, "on_each_pair's_order": {"agree": 2, "disagree": 0, "too_close_to_tell": 1}, "mean_difference": 1.33, "mean_absolute_difference_as_percent_of_the_mean_size": 28.9, "mean_absolute_difference_in_changes_between_members_as_percent_of_their_mean_size": 10.0}, "HSE06 against r²SCAN+rVV10": {"on_each_member's_sign": {"agree": 3, "disagree": 0}, "on_each_pair's_order": {"agree": 2, "disagree": 0, "too_close_to_tell": 1}, "mean_difference": 1.19, "mean_absolute_difference_as_percent_of_the_mean_size": 25.9, "mean_absolute_difference_in_changes_between_members_as_percent_of_their_mean_size": 6.0}}}, {"quantity": "the crystal's ionisation energy through the film's faces, as their mean, in eV", "methods_and_checks": ["Single points, in VASP unless another code is named, on r²SCAN+rVV10 structures that the learned potential PET-MAD searched, at 0 K with static nuclei. One-shot HSE06 is HSE06's energy and levels on r²SCAN+rVV10's orbitals, without self-consistency. The crystals' ionisation energies in HSE06, one-shot or self-consistent, against 9 from photoemission on oxides and GaN: 7% off on average (our mark is 10%), and 3 are too large in size; the changes between them are 71% off (mark 50%), and 24 of 27 go the right way. This missed our marks. A search with twice the effort, from another seed, found a lower form, by over 0.02 J/m², in 3 of 34 films with an ending or moved ions that keep their phase. The largest gain was 0.09 J/m², or 8% of their mean surface energy. The records give the forms so found, but a film with no such start may have missed as much. With hydrogen on the faces, the levels depend on which of several nearly tied arrangements is lowest. In 33 of our first 94 watered films with several forms, those within 0.1 eV of each other differed by over 0.5 eV in the vacuum's step, and by up to 1.9 eV, or 30% of an ionisation energy. One-shot gaps are wider than self-consistent ones by 10% in TiO2, 32% in CeO2, and within 5% of them in our other compounds that had both."], "members": [{"member": "HfO2", "note": "The bare film that its change counts from is only metastable, 0.37 J/m² over one that has left the phase, in r²SCAN+rVV10.", "r²SCAN+rVV10": 7.38, "one-shot HSE06": 8.14, "HSE06": 8.17}, {"member": "ZrO2", "note": "The bare film that its change counts from is only metastable, 0.33 J/m² over one that has left the phase, in r²SCAN+rVV10.", "r²SCAN+rVV10": 7.32, "one-shot HSE06": 8.08, "HSE06": 8.12}, {"member": "Hf0.5Zr0.5O2", "note": "The bare film that its change counts from is only metastable, 0.36 J/m² over one that has left the phase, in r²SCAN+rVV10.", "r²SCAN+rVV10": 7.34, "one-shot HSE06": 8.1, "HSE06": 8.14}], "agreement": {"margin": 0.05, "all methods": {"on_each_member's_sign": {"agree": 3, "disagree": 0}, "on_each_pair's_order": {"agree": 0, "disagree": 0, "too_close_to_tell": 3}}, "one-shot HSE06 against r²SCAN+rVV10": {"on_each_member's_sign": {"agree": 3, "disagree": 0}, "on_each_pair's_order": {"agree": 1, "disagree": 0, "too_close_to_tell": 2}, "mean_difference": 0.76, "mean_absolute_difference_as_percent_of_the_mean_size": 10.3, "mean_absolute_difference_in_changes_between_members_as_percent_of_their_mean_size": null}, "HSE06 against r²SCAN+rVV10": {"on_each_member's_sign": {"agree": 3, "disagree": 0}, "on_each_pair's_order": {"agree": 0, "disagree": 0, "too_close_to_tell": 3}, "mean_difference": 0.797, "mean_absolute_difference_as_percent_of_the_mean_size": 10.8, "mean_absolute_difference_in_changes_between_members_as_percent_of_their_mean_size": null}}}, {"quantity": "the energy of the change from the bare film, against free H2O at 0 K, in eV for each (H2O taken up)", "methods_and_checks": ["Single points, in VASP unless another code is named, on r²SCAN+rVV10 structures that the learned potential PET-MAD searched, at 0 K with static nuclei. One-shot HSE06 is HSE06's energy and levels on r²SCAN+rVV10's orbitals, without self-consistency. r²SCAN+rVV10's adsorption energies of water, with no vibrations, against 10 heats measured on oxides' powders: 39% off on average (our mark is 25%), and 10 are too large in size; the changes between them are 59% off (mark 50%), and 26 of 33 go the right way. This missed our marks. r²SCAN+rVV10's adsorption energies of water and ammonia, with no vibrations, against 6 from thermal desorption off single faces of TiO2 and MgO: 24% off on average (our mark is 25%), and 5 are too large in size; the changes between them are 40% off (mark 50%), and 6 of 6 go the right way. This met our marks. r²SCAN+rVV10's surface energies with water, against 7 measured on powders: 62% off on average (our mark is 25%), and 0 are too large in size; the changes between them are 92% off (mark 50%), and 13 of 17 go the right way. This missed our marks. A search with twice the effort, from another seed, found a lower form, by over 0.02 J/m², in 3 of 34 films with an ending or moved ions that keep their phase. The largest gain was 0.09 J/m², or 8% of their mean surface energy. The records give the forms so found, but a film with no such start may have missed as much."], "members": [{"member": "HfO2", "note": "The bare film that its change counts from is only metastable, 0.37 J/m² over one that has left the phase, in r²SCAN+rVV10.", "r²SCAN+rVV10": -2.016, "r²SCAN": -1.847, "PBEsol": -1.726, "LDA": -2.149, "one-shot HSE06": -1.631, "HSE06": -1.631}, {"member": "ZrO2", "note": "The bare film that its change counts from is only metastable, 0.33 J/m² over one that has left the phase, in r²SCAN+rVV10.", "r²SCAN+rVV10": -1.844, "r²SCAN": -1.682, "PBEsol": -1.564, "LDA": -1.983, "one-shot HSE06": -1.494, "HSE06": -1.495}, {"member": "Hf0.5Zr0.5O2", "note": "The bare film that its change counts from is only metastable, 0.36 J/m² over one that has left the phase, in r²SCAN+rVV10.", "r²SCAN+rVV10": -1.924, "r²SCAN": -1.758, "PBEsol": -1.64, "LDA": -2.061, "one-shot HSE06": -1.558, "HSE06": -1.558}], "agreement": {"margin": 0.03, "all methods": {"on_each_member's_sign": {"agree": 3, "disagree": 0}, "on_each_pair's_order": {"agree": 3, "disagree": 0}}, "r²SCAN against r²SCAN+rVV10": {"on_each_member's_sign": {"agree": 3, "disagree": 0}, "on_each_pair's_order": {"agree": 3, "disagree": 0}, "mean_difference": 0.166, "mean_absolute_difference_as_percent_of_the_mean_size": 8.6, "mean_absolute_difference_in_changes_between_members_as_percent_of_their_mean_size": 4.1}, "PBEsol against r²SCAN+rVV10": {"on_each_member's_sign": {"agree": 3, "disagree": 0}, "on_each_pair's_order": {"agree": 3, "disagree": 0}, "mean_difference": 0.285, "mean_absolute_difference_as_percent_of_the_mean_size": 14.8, "mean_absolute_difference_in_changes_between_members_as_percent_of_their_mean_size": 5.8}, "LDA against r²SCAN+rVV10": {"on_each_member's_sign": {"agree": 3, "disagree": 0}, "on_each_pair's_order": {"agree": 3, "disagree": 0}, "mean_difference": -0.136, "mean_absolute_difference_as_percent_of_the_mean_size": 7.1, "mean_absolute_difference_in_changes_between_members_as_percent_of_their_mean_size": 3.5}, "one-shot HSE06 against r²SCAN+rVV10": {"on_each_member's_sign": {"agree": 3, "disagree": 0}, "on_each_pair's_order": {"agree": 3, "disagree": 0}, "mean_difference": 0.367, "mean_absolute_difference_as_percent_of_the_mean_size": 19.0, "mean_absolute_difference_in_changes_between_members_as_percent_of_their_mean_size": 20.3}, "HSE06 against r²SCAN+rVV10": {"on_each_member's_sign": {"agree": 3, "disagree": 0}, "on_each_pair's_order": {"agree": 3, "disagree": 0}, "mean_difference": 0.367, "mean_absolute_difference_as_percent_of_the_mean_size": 19.0, "mean_absolute_difference_in_changes_between_members_as_percent_of_their_mean_size": 20.9}}}, {"quantity": "the mean surface stress, in N/m", "methods_and_checks": ["Single points, in VASP unless another code is named, on r²SCAN+rVV10 structures that the learned potential PET-MAD searched, at 0 K with static nuclei. One-shot HSE06 is HSE06's energy and levels on r²SCAN+rVV10's orbitals, without self-consistency. It hasn't been checked against measurements. A search with twice the effort, from another seed, found a lower form, by over 0.02 J/m², in 3 of 34 films with an ending or moved ions that keep their phase. The largest gain was 0.09 J/m², or 8% of their mean surface energy. The records give the forms so found, but a film with no such start may have missed as much."], "members": [{"member": "HfO2", "note": "The bare film that its change counts from is only metastable, 0.37 J/m² over one that has left the phase, in r²SCAN+rVV10.", "r²SCAN+rVV10": -1.75}, {"member": "ZrO2", "note": "The bare film that its change counts from is only metastable, 0.33 J/m² over one that has left the phase, in r²SCAN+rVV10.", "r²SCAN+rVV10": -1.44}, {"member": "Hf0.5Zr0.5O2", "note": "The bare film that its change counts from is only metastable, 0.36 J/m² over one that has left the phase, in r²SCAN+rVV10.", "r²SCAN+rVV10": -1.57}]}]}